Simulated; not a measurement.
{"formula": "Ni5Pd7", "space_group": "C2/m", "property": "magnetic ground state among collinear orders", "method": {"name": "r²SCAN", "program": "dft", "known_error": "On metals of V to Ni other than oxides and halides in our tests, it told rightly whether a magnet has a net moment or is an antiferromagnet in 82 of 96, made strong magnets' net moments 14% too large on average, and gave moments to 13 of 22 that have no magnetic order. Its competing phases and elements may have used one too. Put on one zero, their energies agreed within 0.13 meV per atom in nine of ten, but about one magnetic run in fifty ended in another state."}, "notes": ["The moments are spins alone, and a site's is that within a sphere whose radius is about 0.4 of its atom's shortest bond.", "A label such as Ni1 counts that element's sites, in the structure's order.", "Moments that are too large can reverse the polarisation's sign, as they do in iron.", "In our tests r²SCAN made most magnetic metals' net moments too large, a few by over half. A weak moment can be several times too large, and even a large one may not be real."], "caution": "Some of these results are doubtful; see the notes after them.", "structure": {"cell": {"a": 13.602, "b": 2.717, "c": 10.763, "beta": 126.01}, "sites": [["Ni", "2a", 0, 0, 0], ["Ni", "4i", 0.0013, 0, 0.2626], ["Ni", "4i", 0.3295, 0, 0.4958], ["Pd", "2c", 0, 0, 0.5], ["Pd", "4i", 0.3305, 0, 0.2496], ["Pd", "4i", 0.345, 0, 0.7461], ["Pd", "4i", 0.3473, 0, 0.011]], "relaxed_in": "r²SCAN", "starting_structure": "a calculated one from the Alexandria database"}, "values": {"magnetic_order": "ferromagnetic", "kind_of_order_is_decided_in_this_method": true, "net_moment_μB_per_formula_unit": 6.82, "magnetisation_T": 0.49, "site_moments_μB": {"Ni1": 1.06, "Ni2": 1.09, "Ni3": 1.07, "Pd1": 0.29, "Pd2": 0.26, "Pd3": 0.29, "Pd4": 0.26}, "spin_polarisation_at_fermi_level_percent": -67, "list_of_orders": [{"order": "parallel spins", "energy_meV_per_magnetic_atom": 0}, {"order": "spins opposed in all of the Ni3–Ni3 pairs at 2.60 Å, none of the Ni1–Ni2 pairs at 2.82 Å and half of the Ni2–Ni3 pairs at 4.52 Å", "energy_meV_per_magnetic_atom": 25}, {"order": "spins opposed in none of the Ni3–Ni3 pairs at 2.60 Å, none of the Ni1–Ni2 pairs at 2.82 Å and half of the Ni2–Ni3 pairs at 4.52 Å", "energy_meV_per_magnetic_atom": 29}]}, "ground_state": {"method": "r²SCAN", "program": "dft", "energy_above_hull_meV_per_atom": 32}, "notes_on_the_results": {"notes": ["By their coarse meshes of k-points, the list's energies can be several meV off.", "The polarisation is averaged over about 0.1 eV, and is negative since it favours the minority spin.", "This is the lowest state found from 28 collinear starts. The list's distances and energies, per Ni, are from rougher runs with fewer k-points, on the structure relaxed from parallel spins. With the two compared states relaxed and with the full k-points, the best other state lies 22 meV per Ni higher. The list leaves out further states, from +37 up."]}}